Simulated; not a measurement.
{"formula": "Pd5GaP", "space_group": "P4/mmm", "property": "surface energy and work function", "of": {"face": "(0 0 1)", "terminations": ["2 Pd, with P at 1.42 Å beneath it as cut", "PdGa, with 2 Pd at 1.98 Å beneath it as cut"]}, "method": {"name": "r²SCAN on a slab", "program": "dft", "known_error": "In our r²SCAN tests, work functions were 0.2 eV too low on average and up to 0.7 (37 faces of 16 crystals), and five elements' mean surface energies within 21% of measurement; compounds' are untested."}, "notes": ["The surface stress is rough: in our test on one face of a metal, it went from 0.8 to 1.9 N/m with the mesh and the thickness.", "The cut breaks 26.3 Pd–Ga (2.78 Å) and 26.3 Pd–Pd (2.78 Å) bonds per nm², for the two new faces together.", "The slab's two sides differ, so its energy and stress are their means, and any pair of numbers is in the order of the terminations.", "The slab is bare and stoichiometric. A learned potential (PET-OMat) chose its cut and starting positions, from which r²SCAN relaxed it, with its middle held. A reconstruction may have been missed, and no other thickness was tried."], "structure": {"cell": {"a": 3.899, "c": 6.795}, "sites": [["Pd", "1a", 0, 0, 0], ["Pd", "4i", 0, 0.5, 0.291], ["Ga", "1c", 0.5, 0.5, 0], ["P", "1b", 0, 0, 0.5]], "relaxed_in": "r²SCAN", "starting_structure": "a calculated one from the Materials Project", "slab": {"atoms": 28, "thickness_A": 13.6, "surface_cell": {"a": 5.51, "b": 5.51, "gamma": 90.0}}}, "values": {"mean_surface_energy_J_per_m2": 1.42, "work_function_eV": [5.04, 4.44], "mean_tensile_surface_stress_averaged_over_directions_N_per_m": 1.8, "outer_atoms_move_out_from_slab_middle_A": [{"Pd": -0.21}, {"Pd": 0.06, "Ga": -0.14}]}, "ground_state": {"method": "r²SCAN", "program": "dft", "energy_above_hull_meV_per_atom": 0, "magnetic_order": "none"}, "notes_on_the_results": {"notes": ["Relaxing doubles the face's cell."]}, "run_times": {"this_property": ["The learned potential PET-OMat, first guess at the structure, which DFT may not use (7 atoms): 8 s on 4 vCPUs (AMD EPYC).", "The learned potential PET-OMat, screening and relaxations of candidate slabs, 4 runs (at most 112 atoms): from 49 s (1 face) to 3.7 min (13 faces) on 16 vCPUs, summing to 6.4 min.", "r²SCAN relaxation in a fixed cell, 5 runs (cell with vacuum): from 25 s (28 atoms, 49 k-points, 5 steps) to 98 s (56 atoms, 30 k-points, 5 steps) on 16 vCPUs (AMD EPYC), summing to 5.3 min.", "r²SCAN single point, 8 runs: from 13 s (14 atoms, 10×10×10 k-mesh) to 2.0 min (56 atoms, 56 k-points, cell with vacuum) on 16 vCPUs (AMD EPYC), summing to 7.5 min.", "r²SCAN single point, 2 runs (7 atoms): 33 s (1,904 k-points) and 45 s (1,960 k-points) on 4 vCPUs (AMD EPYC).", "Together these used 5.2 vCPU-hours.", "These runs were for 5 cuts of its faces together."]}}